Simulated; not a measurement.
{"formula": "C10H10AgClN4O4S", "space_group": "P2_12_12", "property": "band gap", "method": {"name": "HSE06, without phonons or spin–orbit coupling, but for the values that name the coupling", "program": "dft", "known_error": "In our tests on 80 compounds of Cu or Ag, HSE06 missed the measured gap by 0.35 eV on average, and was usually too narrow."}, "notes": ["Coordinates of k are in the reciprocal axes of the conventional cell."], "caution": "The crystal's structure or ground state is in some doubt; see the notes after the results.", "values": {"band_gap_eV": 3.99, "gap_type": "indirect", "valence_top_at": "Γ", "conduction_bottom_at": "zone-boundary point k = (0.5, 0.5, 0.5)", "least_direct_gap_eV": 4.04, "least_direct_gap_at": "zone-boundary point k = (0.5, 0.5, 0)", "band_gap_with_spin_orbit_eV": 3.94}, "structure": {"cell": {"a": 7.539, "b": 8.615, "c": 10.06}, "sites": [["Ag", "2a", 0, 0, -0.0116], ["C", "4c", 0.0379, 0.22, 0.2552], ["C", "4c", 0.1236, 0.3311, 0.3304], ["C", "4c", 0.1738, 0.0646, 0.6648], ["C", "4c", 0.1701, 0.3127, 0.0684], ["C", "4c", 0.2335, 0.4357, 0.2645], ["O", "4c", -0.0372, 0.3665, 0.8038], ["O", "4c", 0.153, 0.4675, 0.6372], ["N", "4c", 0.0603, 0.2107, 0.1231], ["N", "4c", 0.2431, 0.9248, 0.8675], ["H", "4c", 0.0533, 0.8624, 0.2999], ["H", "4c", 0.105, 0.3388, 0.4371], ["H", "4c", 0.1213, 0.1499, 0.7348], ["H", "4c", 0.19, 0.3054, 0.962], ["H", "4c", 0.2345, 0.6231, 0.4028], ["S", "2a", 0, 0, 0.553], ["Cl", "2b", 0, 0.5, 0.7206]], "relaxed_in": "r²SCAN+rVV10", "starting_structure": "a measured one from the Crystallography Open Database"}, "ground_state": {"method": "r²SCAN+rVV10", "program": "dft", "energy_above_hull_meV_per_atom": 517, "band_gap_eV": 2.93, "magnetic_order": "none"}, "notes_on_the_results": {"notes": ["The gap with spin–orbit coupling is HSE06's, less the 0.05 eV that the coupling takes from the gap in r²SCAN on this structure.", "The remaining notes are on the crystal's structure and ground state.", "The crystal's relaxation moved far from the starting structure.", "Its volume ends 5% smaller than in the measured structure from which it began. The calculation leaves out thermal and zero-point expansion."]}, "run_times": {"this_property": ["HSE06 single point with band energies (62 atoms, 3×3×3 k-mesh, bands at 8 k-points): 53 s on 32 vCPUs (AMD EPYC).", "r²SCAN single point, 2 runs (62 atoms): 12 s (3×3×3 k-mesh) and 46 s (72 k-points) on 16 vCPUs (AMD EPYC).", "r²SCAN single point with band energies, 2 runs (62 atoms, 3×3×3 k-mesh): 36 s (bands at 29 k-points) and 40 s (bands at 44 k-points) on 16 vCPUs (AMD EPYC).", "r²SCAN+SOC single point with band energies (62 atoms, 3×3×3 k-mesh, with a search for the band edges over many further k-points): 3.1 min on 16 vCPUs (AMD EPYC).", "Together these used 1.9 vCPU-hours.", "Of these, the runs added for a study of the band edges with spin–orbit coupling (methods run: r²SCAN, r²SCAN+SOC) used 85 vCPU-minutes.", "A calculation may also rest on runs that weren't added for it."]}}